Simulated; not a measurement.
{"formula": "MgPdAuIn", "space_group": "F-43m", "property": "relaxed structure and formation energy", "method": {"name": "r²SCAN", "program": "dft", "known_error": "On alloys and other crystals with few anions or none in our tests, it missed measured formation enthalpies by 0.05 eV per atom and volumes by 1.5% on average. Its competing phases and elements may have used any of our builds. Put on one zero, their energies agreed within 0.13 meV per atom in nine of ten, but about one magnetic run in fifty ended in another state."}, "notes": ["A learned potential took the relaxation's first steps, and DFT finished it. No distortion of lower symmetry was looked for, except any that an order of spins or orbitals brings, so the crystal may be unstable against one.", "The values with spin–orbit coupling rest on a further run, with no atom moved. All the others leave it out.", "The hull is built from a list of measured and predicted phases of these elements, in the same method. Most of those were relaxed by a learned potential and then loosely by DFT, which in a few left the potential's cell as it was.", "In our tests the cohesive energies of 22 transition metals missed by 0.4 eV per atom on average, and a compound carries its elements' errors in proportion.", "The states at the Fermi level are averaged over about 0.1 eV.", "Our list of phases has no other structure of this formula, so none was compared."], "values": {"formation_energy_eV_per_atom": -0.564, "energy_above_hull_meV_per_atom": 30, "cohesive_energy_eV_per_atom": 3.47, "band_gap_eV": 0.0, "states_at_fermi_level_per_eV_per_atom": 0.28, "unenhanced_sommerfeld_coefficient_mJ_per_K2_per_mol_of_atoms": 0.65, "density_g_per_cm3": 10.5, "volume_Å3_per_atom": 17.49, "magnetic_order": "none", "formation_energy_with_spin_orbit_eV_per_atom": -0.568, "band_gap_with_spin_orbit_eV": 0.0, "states_at_fermi_level_with_spin_orbit_per_eV_per_atom": 0.28, "dimensions_of_bonding": 3, "is_polar": false, "nearest_neighbours_Å": {"Mg–Au": 2.83, "Mg–Pd": 2.83, "Pd–In": 2.83}, "neighbours": {"Mg": "4 Pd at 2.83 Å, 4 Au at 2.83 Å and 6 In at 3.27 Å", "Pd": "4 Mg at 2.83 Å, 4 In at 2.83 Å and 6 Au at 3.27 Å", "Au": "4 Mg at 2.83 Å, 4 In at 2.83 Å and 6 Pd at 3.27 Å", "In": "4 Pd at 2.83 Å, 4 Au at 2.83 Å and 6 Mg at 3.27 Å"}, "lowest_mixture_of_other_formulas": [{"formula": "MgAu", "space_group": "Pm-3m", "share_of_atoms": 0.375, "formation_energy_eV_per_atom": -0.61, "structure_is_from": "the Materials Project"}, {"formula": "Pd2In3", "space_group": "P-3m1", "share_of_atoms": 0.312, "formation_energy_eV_per_atom": -0.556, "structure_is_from": "the Materials Project"}, {"formula": "MgPd3In2", "space_group": "P-3m1", "share_of_atoms": 0.188, "formation_energy_eV_per_atom": -0.665, "structure_is_by_analogy": true}, {"formula": "MgPdAu2", "space_group": "P4/mmm", "share_of_atoms": 0.125, "formation_energy_eV_per_atom": -0.536, "structure_is_from": "Alexandria"}], "energy_above_that_mixture_meV_per_atom": 30}, "structure": {"cell": {"a": 6.541}, "sites": [["Mg", "4a", 0, 0, 0], ["Pd", "4c", 0.25, 0.25, 0.25], ["Au", "4d", 0.75, 0.75, 0.75], ["In", "4b", 0.5, 0.5, 0.5]], "relaxed_in": "r²SCAN", "before_relaxation": {"source": "a calculated one from the Alexandria database", "space_group": "F-43m", "cell": {"a": 6.606}, "sites": [["Mg", "4a", 0, 0, 0], ["Pd", "4c", 0.25, 0.25, 0.25], ["Au", "4d", 0.75, 0.75, 0.75], ["In", "4b", 0.5, 0.5, 0.5]]}}, "notes_on_the_results": {"notes": ["The formation energy is relative to hcp Mg, fcc Pd (ferromagnetic in r²SCAN, unlike the real metal; the moments lower that metal by about 10 meV per Pd atom), fcc Au and tetragonal In.", "No lower state came from starting with parallel spins."]}, "run_times": {"relaxation_and_ground_state": ["The learned potential PET-MAD, first guess at the structure, which DFT may not use (4 atoms): 11 s on 4 vCPUs (Intel Xeon).", "r²SCAN single point, 4 runs (4 atoms): from 6 s to 7 s (both of those: 8×8×8 k-mesh, spin-polarised, light settings) on 4 vCPUs, summing to 27 s.", "r²SCAN relaxation, 2 runs (4 atoms, 4 steps): 12 s (8×8×8 k-mesh) and 20 s (15×15×15 k-mesh) on 4 vCPUs (Intel Xeon).", "r²SCAN single point with band energies (4 atoms, 9×9×9 k-mesh, bands at 108 k-points): 11 s on 4 vCPUs (AMD EPYC).", "r²SCAN single point with density of states (4 atoms, 2,000 k-points): 11 s on 4 vCPUs (AMD EPYC).", "r²SCAN+SOC single point with density of states (4 atoms, 2,000 k-points): 7 s on 16 vCPUs (AMD EPYC).", "Together these used 8.0 vCPU-minutes."]}}